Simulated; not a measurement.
{"formula": "ScGaO3", "space_group": "Pnma", "property": "spin–orbit splittings at the band edges", "method": {"name": "r²SCAN with spin–orbit coupling", "program": "dft", "known_error": "In our tests on 11 semiconductors with no atom heavier than tellurium, r²SCAN's split-off energies were typically 5% under the measured ones (in Carrier and Wei, arXiv:cond-mat/0403409), while its gaps are usually too narrow, and its spin splittings have had only one test against measurement (Sakano et al., arXiv:1205.3005)."}, "notes": ["The bands, and so the gap, were made self-consistent with spin–orbit coupling, with no atom moved.", "The crystal has an inversion, which with time reversal keeps every level twofold, so no band's spins are split.", "The remaining notes are on the crystal's structure and ground state.", "The gap in r²SCAN is typically 20 to 30% too narrow, by our tests."], "caution": "The crystal's structure or ground state is in some doubt; see the notes after the results.", "values": {"r²SCAN_gap_without_the_coupling_eV": 5.2, "r²SCAN_gap_with_the_coupling_eV": 5.2, "valence_top_at": "Γ", "conduction_bottom_at": "Γ", "valence_spin_splitting_meV": 0, "valence_spin_splitting_coefficient_α_eV_Å": 0, "conduction_spin_splitting_meV": 0, "conduction_spin_splitting_coefficient_α_eV_Å": 0}, "structure": {"cell": {"a": 5.335, "b": 7.483, "c": 5.013}, "sites": [["Sc", "4c", 0.0705, 0.25, 0.4746], ["Ga", "4a", 0, 0, 0], ["O", "4c", 0.4408, 0.25, 0.639], ["O", "8d", 0.1912, 0.5708, 0.6874]], "relaxed_in": "r²SCAN", "starting_structure": "a calculated one from the Materials Project"}, "ground_state": {"method": "r²SCAN", "program": "dft", "energy_above_hull_meV_per_atom": 56, "magnetic_order": "none"}, "notes_on_the_results": {"notes": ["Without the coupling, neither edge is a threefold level that lies clear of the other bands, so no split-off energy is given.", "The remaining notes are on the crystal's structure and ground state.", "The crystal lies 56 meV per atom above another structure of this formula, one from the Materials Project in space group P6_3cm."]}, "run_times": {"this_property": ["r²SCAN+SOC single point with band energies (20 atoms, 75 k-points, with a search for the band edges over many further k-points): 12 s on 16 vCPUs (AMD EPYC)."]}}